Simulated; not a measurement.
{"formula": "Rb4PbNp3O12", "space_group": "Im-3m", "property": "Mössbauer parameters", "of": {"nucleus": "237Np"}, "method": {"name": "r²SCAN", "program": "dft", "known_error": "In our tests its isomer shifts missed 6 measured ones by 6 mm/s on average, of a range of 92."}, "notes": ["The parameters are for atoms at rest. They are calculated with harder PAW data than usual. Velocities are for the γ ray of 59.54 keV. They are calculated without the U, on the structure and in the magnetic order that r²SCAN+U gave. The coupling is eQVzz, for the ground level's tabulated quadrupole moment Q of +3886 mb (Stone, IAEA, INDC(NDS)-0833, 2021).", "The isomer shift is against NpAl₂, from the density at the nucleus by a straight line that is fitted to the measured shifts of 6 sites. So few sites, of which only one is in a metal, make the known error itself unsure. The one of Np(VI) was missed by 16 mm/s when it was left out of the fit. We haven't compared this nucleus's calculated couplings with measured ones.", "Spin–orbit coupling is left out, which can move the gradients at and beside Pb and Np. In our tests it moved some heavy elements' by next to nothing, and Bi's in Bi₂Se₃ by over half.", "The gradients are those of the magnetic state, whose order, uneven filling of the orbitals or slight distortion can give a site a gradient or an asymmetry that the structure's symmetry forbids.", "The remaining notes are on the crystal's structure and ground state.", "The ground state's moments on neptunium are the spins alone, without the orbital moments that spin–orbit coupling brings. The real moments on neptunium, and their order, may be quite different, or they may vanish.", "With spin–orbit coupling a gap in r²SCAN+U is usually too narrow, so it needn't be nearer the real one than the gap without.", "r²SCAN+U can choose the wrong magnetic order, or give one to a crystal that really has none."], "caution": "The crystal's structure or ground state is in some doubt; see the notes after the results.", "structure": {"cell": {"a": 8.726}, "sites": [["Rb", "8c", 0.25, 0.25, 0.25], ["Pb", "2a", 0, 0, 0], ["Np", "6b", 0, 0.5, 0.5], ["O", "12d", 0.25, 0, 0.5], ["O", "12e", 0.2813, 0, 0]], "relaxed_in": "r²SCAN+U (U = 1 eV on Np)", "starting_structure": "a calculated one from the Alexandria database"}, "values": {"sites": {"Np": {"isomer_shift_mm_per_s": -57, "quadrupole_coupling_mm_per_s": null}}}, "ground_state": {"method": "r²SCAN+U", "program": "dft", "energy_above_hull_meV_per_atom": 0, "magnetic_order": "antiferromagnetic"}, "notes_on_the_results": {"notes": ["At Np the calculation gives a quadrupole coupling eQVzz of +82.26 mm/s, from Vzz = +42.0 along ⟨100⟩ (towards a neighbouring O) and η = 0, with Vzz in 10²¹ V/m².", "No quadrupole coupling is given as a value, since the f shell may be partly filled, and this calculation can't be relied on for which of its orbitals are filled.", "No hyperfine field is given, since at Np it usually comes mostly from the 5f electrons' orbital moment, which needs spin–orbit coupling.", "The remaining notes are on the crystal's structure and ground state.", "The electrons with a U may settle in several states, and this is the lowest that a search found in this cell.", "The ground state's band edges weren't searched for again with spin–orbit coupling, so its gap with that may be too wide."]}, "run_times": {"this_property": ["r²SCAN single point (40 atoms, 3×3×3 k-mesh, spin-polarised): 1.7 min on 4 vCPUs (Intel Xeon).", "r²SCAN single point (40 atoms, 54 k-points, spin-polarised): 26 s on 16 vCPUs (AMD EPYC).", "r²SCAN single point with electric field gradients (40 atoms, 54 k-points, spin-polarised, 800 eV cutoff): 2.0 min on 16 vCPUs (Intel Xeon).", "Together these used 46 vCPU-minutes."]}}